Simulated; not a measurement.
{"formula": "Ti6IrPd5", "space_group": "Immm", "property": "electric field gradients and quadrupole couplings", "method": {"name": "r²SCAN", "program": "our DFT code", "known_error": "These runs use our DFT code's usual PAW data, as the ground state did."}, "notes": ["The gradients are for atoms at rest. Vzz is the tensor's principal value of largest size. A coupling is the size of eQVzz/h, for the isotope's tabulated quadrupole moment Q (Stone, IAEA, INDC(NDS)-0833, 2021). A site's number counts its element's sites in the structure's order.", "Spin–orbit coupling is left out, which can move the gradients at and beside Ir. In our tests it moved some heavy elements' by next to nothing, and Bi's in Bi₂Se₃ by over half.", "The gradients are those of the magnetic state, whose order, uneven filling of the orbitals or slight distortion can give a site a gradient or an asymmetry that the structure's symmetry forbids. Where it makes a site's atoms differ, the largest is given. An NQR line leaves out the hyperfine field of that order, which would split it.", "The remaining notes are on the crystal's structure and ground state.", "r²SCAN can give a metal moments that are too large, or that the real one lacks, and can choose the wrong order."], "caution": "Some of these results are doubtful; see the notes after them.", "values": {"sites": {"Ti1": {"Vzz_1e21_V_per_m2": -0.94, "asymmetry": 0.19, "isotope": "49Ti", "quadrupole_coupling_size_MHz": 5.62, "highest_NQR_line_MHz": 1.2}, "Ti2": {"Vzz_1e21_V_per_m2": -1.02, "asymmetry": 0.59, "isotope": "49Ti", "quadrupole_coupling_size_MHz": 6.1, "highest_NQR_line_MHz": 1.26}, "Ir": {"Vzz_1e21_V_per_m2": -9.17, "asymmetry": 0.14, "Vzz_axis": "along b", "isotope": "191Ir", "quadrupole_coupling_size_MHz": 181, "highest_NQR_line_MHz": 90.7}, "Pd1": {"Vzz_1e21_V_per_m2": 3.17, "asymmetry": 0.49, "isotope": "105Pd", "quadrupole_coupling_size_MHz": 50.6, "highest_NQR_line_MHz": 14.5}, "Pd2": {"Vzz_1e21_V_per_m2": 2.11, "asymmetry": 0.14, "isotope": "105Pd", "quadrupole_coupling_size_MHz": 33.6, "highest_NQR_line_MHz": 10.0}, "Pd3": {"Vzz_1e21_V_per_m2": 0.89, "asymmetry": 0.82, "isotope": "105Pd", "quadrupole_coupling_size_MHz": 14.3, "highest_NQR_line_MHz": 3.89}}}, "structure": {"cell": {"a": 4.051, "b": 7.544, "c": 12.049}, "sites": [["Ti", "4g", 0, 0.2399, 0], ["Ti", "8l", 0, 0.2551, 0.3353], ["Ir", "2b", 0, 0.5, 0.5], ["Pd", "2c", 0.5, 0.5, 0], ["Pd", "4i", 0, 0, 0.1712], ["Pd", "4j", 0.5, 0, 0.3361]], "relaxed_in": "r²SCAN", "starting_structure": "a calculated one from the Alexandria database"}, "ground_state": {"method": "r²SCAN", "program": "our DFT code", "energy_above_hull_meV_per_atom": 26, "magnetic_order": "antiferromagnetic"}, "notes_on_the_results": {"notes": ["By Löwdin's projections in our DFT code, Ir's d orbitals hold 8.03 electrons, and dxy + dx²−y² − (dxz + dyz)/2 − dz² is +0.06, with z along the axis of Vzz. These counts move charge from anions to cations, so they compare only between sites with like neighbours, and to about 0.03 electron. A positive imbalance makes Vzz more positive, but uneven p orbitals, which aren't counted, often outweigh it.", "The gradient at Pd1, Pd2 and Pd3 is what is left of large parts that cancel. In our repeats of gradients over 0.3 × 10²¹ V/m² that passed our other checks, our DFT code's and VASP's sizes differed by over a quarter at 3 of 36 sites of Pd.", "The gradient at Ir is less sure than the known error says.", "At Ti1, Ti2, Pd1, Pd2 and Pd3, a coarser mesh of k-points may change the gradient by up to a quarter, or by 0.04 × 10²¹ V/m² where it is small.", "Where the asymmetry is near 1, Vzz's sign and axis say little."]}, "run_times": {"this_property": ["Our DFT code, r²SCAN single point with electric field gradients (24 atoms, 528 k-points, spin-polarised): 7.3 min on 16 vCPUs (Intel Xeon).", "Our DFT code, r²SCAN single point with electric field gradients on a coarser k-mesh as a check (24 atoms, 240 k-points, spin-polarised): 84 s on 16 vCPUs (Intel Xeon).", "Our DFT code, r²SCAN single point (24 atoms, 270 k-points, spin-polarised): 77 s on 16 vCPUs (Intel Xeon).", "Together these used 2.7 vCPU-hours."]}}